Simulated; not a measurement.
{"formula": "MgGa5O8", "space_group": "F-43m", "property": "relaxed structure and formation energy", "method": {"name": "r²SCAN", "program": "dft", "known_error": "On oxides and halides in our tests, it missed measured formation enthalpies by 0.07 eV per atom and volumes by 1% on average. Its competing phases and elements may have used one too. Put on one zero, their energies agreed within 0.13 meV per atom in nine of ten, but about one magnetic run in fifty ended in another state."}, "notes": ["The hull is built from a list of measured and predicted phases of these elements, in the same method. Most of those were relaxed by a learned potential and then loosely by DFT, which in a few left the potential's cell as it was.", "The states at the Fermi level are averaged over about 0.1 eV.", "A label such as Ga1 counts that element's sites, in the structure's order.", "The formation energy is relative to hcp Mg, α-Ga and O₂ molecules.", "Our list of phases has no other structure of this formula, so none was compared."], "caution": "Some of these results are doubtful; see the notes after them.", "structure": {"cell": {"a": 8.416}, "sites": [["Mg", "4a", 0, 0, 0], ["Ga", "4c", 0.25, 0.25, 0.25], ["Ga", "16e", 0.6265, 0.6265, 0.6265], ["O", "16e", 0.386, 0.386, 0.386], ["O", "16e", 0.8632, 0.8632, 0.8632]], "relaxed_in": "r²SCAN", "before_relaxation": {"source": "a calculated one from the Alexandria database", "space_group": "F-43m", "cell": {"a": 8.535}, "sites": [["Mg", "4a", 0, 0, 0], ["Ga", "4c", 0.25, 0.25, 0.25], ["Ga", "16e", 0.6266, 0.6266, 0.6266], ["O", "16e", 0.3858, 0.3858, 0.3858], ["O", "16e", 0.8635, 0.8635, 0.8635]]}}, "values": {"formation_energy_eV_per_atom": -2.077, "energy_above_hull_meV_per_atom": 117, "cohesive_energy_eV_per_atom": 4.84, "band_gap_eV": 0.0, "states_at_fermi_level_per_eV_per_atom": 0.09, "unenhanced_sommerfeld_coefficient_mJ_per_K2_per_mol_of_atoms": 0.21, "density_g_per_cm3": 5.58, "volume_Å3_per_atom": 10.64, "magnetic_order": "none", "dimensions_of_bonding": 3, "is_polar": false, "nearest_neighbours_Å": {"Ga–O": 1.98, "Mg–O": 1.99}, "neighbours": {"Mg": "4 O at 1.99 Å [MgO₄ tetrahedron]", "Ga1": "4 O at 1.98 Å [GaO₄ tetrahedron]", "Ga2": "6 O (3 at 2.00 and 3 at 2.03 Å) [GaO₆ octahedron, angles 84 to 96°]", "O1": "4 Ga (1 at 1.98 and 3 at 2.03 Å)", "O2": "1 Mg at 1.99 Å and 3 Ga at 2.00 Å"}, "shortest_distances_of_other_pairs_Å": {"Ga–Ga": 2.94, "Mg–Ga": 3.49}, "lowest_mixture_of_other_formulas": [{"formula": "MgGa2O4", "space_group": "P4_122", "share_of_atoms": 0.5, "formation_energy_eV_per_atom": -2.393, "structure_is_from": "OQMD"}, {"formula": "Ga2O3", "space_group": "C2/m", "share_of_atoms": 0.357, "formation_energy_eV_per_atom": -2.087, "structure_is_from": "the Materials Project"}, {"formula": "GaO", "space_group": "Pbca", "share_of_atoms": 0.143, "formation_energy_eV_per_atom": -1.769, "structure_is_from": "our own calculations"}], "energy_above_that_mixture_meV_per_atom": 117}, "notes_on_the_results": {"notes": ["A learned potential took the relaxation's first steps, and DFT finished it. Its relaxation looked for no distortion of lower symmetry, except any that an order of spins or orbitals brings. A separate calculation of its harmonic phonons, in the same method, gave an imaginary mode. That may mean that the crystal would distort at 0 K, but in a metal or a magnet it can also be only an error of that calculation. These values are for the structure as given.", "Through its 4 O, Mg shares corners with 12 Ga. Through its 4 O, Ga1 shares corners with 12 Ga (Ga–O–Ga 121°). Through its 6 O, Ga2 shares edges with 6 Ga, and corners with 3 Mg and 3 Ga (Ga–O–Ga 121°).", "No moments survive from a start with parallel spins.", "Its Fermi level lies about 2.5 eV above a gap of about 2.8 eV, with 1 electron between them for every 14 atoms, and about 0.7 eV below a gap of about 0.4 eV, with 1 hole between them for every 14 atoms."]}, "run_times": {"relaxation_and_ground_state": ["The learned potential PET-MAD, first guess at the structure, which DFT may not use (14 atoms): 12 s on 4 vCPUs (Intel Xeon).", "r²SCAN single point, 4 runs (14 atoms): from 6 s (5×5×5 k-mesh, light settings) to 11 s (9×9×9 k-mesh) on 4 vCPUs (AMD EPYC), summing to 33 s.", "r²SCAN relaxation (14 atoms, 7×7×7 k-mesh, 5 steps): 6 s on 16 vCPUs (AMD EPYC).", "r²SCAN single point with band energies (14 atoms, 7×7×7 k-mesh, bands at 68 k-points): 18 s on 4 vCPUs (AMD EPYC).", "Together these used 5.8 vCPU-minutes."]}}